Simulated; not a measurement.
{"molecule": "CrOF3", "what": "How trifluorooxochromium ionises, takes up an electron and breaks into ions, in the gas", "formula": "CrF3O", "about": "Each species is calculated as one molecule in vacuum, in its lowest form found. Molecules are chosen to fill series, and some have never been made.", "series": ["The ions of MOF3, in the gas", "The ions of Cr(O)X3, in the gas", "The ions of CrOFₙ, in the gas", "Ions by the loss of O from MOF3, in the gas", "Ions by the loss of O from Cr(O)X3, in the gas", "Ions by the loss of O from CrOFₙ, in the gas", "Ions by the loss of F from MOF3, in the gas", "Ions by the loss of X from Cr(O)X3, in the gas", "Ions by the loss of F from CrOFₙ, in the gas"], "method": {"program": "PySCF 2.15.1, with density fitting. Our own code converges most of its orbitals, by direct minimisation, moves the atoms, and does some of its sums in a faster order.", "structures": "Relaxed in ωB97X-D3(BJ) and def2-TZVP (def2-SVP on C and H past 12 atoms), with core potentials beyond Kr, and with diffuse s and p functions for an anion. Differences of its forces gave the harmonic vibrations. Hirshfeld's charges and spins rest on spherical, spin-restricted Hartree–Fock atoms in their ground configurations, with fractional fillings.", "search": "A neutral's shapes, conformers and spins were searched with the learned potential OrbMol-v2, and then with DFT. Each ion was relaxed in its likely spins, first in def2-SVP, from the neutral's structure, from forms that the potential proposed and, with up to 8 atoms, from stretched and bent ones. It's the lowest form that any start reached, even if its bonds changed. Other isomers weren't searched for, and may lie lower.", "energies": "Differences of single points on those structures, with all electrons and scalar relativity (X2C), in x2c-TZVPPall with diffuse s, p and d functions (on H, x2c-TZVPall with a diffuse s). Each electronic state is the lowest found in ωB97X-D3(BJ), and the other methods start from it. Open shells are unrestricted, and so is a singlet where that was found to lower it. The main method is ωB97M-V, whose VV10 term is added after convergence, and B2GP-PLYP is a double hybrid. Each species has the spin that is lowest in ωB97M-V, unless all three other functionals put another lower. PBE0, and r²SCAN more so, tend to spread a hole or an extra electron too widely, which makes such ions too stable. An anion counts only if it holds its electron, in ωB97M-V and at its own structure, since the energy of one that doesn't depends on the basis.", "CCSD(T)": "On BHandHLYP's determinant of the same state, in x2c-QZVPPall with diffuse s to f functions (on H, x2c-TZVPPall with diffuse s and p). The empty orbitals are cut to the natural ones with fillings over about 10⁻⁴, and MP2 adds the rest. The valence is correlated, with the outer core of groups 1 to 12 and the filled d shell of groups 13 and 14. It isn't extrapolated to a complete basis.", "shared_terms": "Every method's value includes the same spin–orbit shift, from two-component X2C with Boettger's screening, in a split-valence basis, with 30% exact and 70% non-collinear Slater exchange, whose spin part is scaled where a transition metal's spin would otherwise change. In tests that scaling itself lowered a state by up to 0.14 eV (2% of an ionisation energy), and which states had it isn't recorded. The shift can also miss much of a degenerate level's lowering, which matters most in small radicals of heavy metals. Adiabatic values and thresholds are for 0 K, with the same unscaled zero-point energies. Vertical ones have none. An affinity is positive where the anion lies below the neutral.", "neutrals_whose_search_was_refined_in_PBE0-D3(BJ)_in_dft": ["CrF3"]}, "checks_against_measurements": ["On 24 measured vertical ionisation energies of transition metals' compounds (d⁰ and d¹⁰ halides and oxides, metallocenes and two carbonyls), ωB97M-V is off by a mean of 0.22 eV (2.3%), which passes the limit of 5% that was set beforehand, as do its trends. It had no case like this one, so this counts as unchecked.", "On 23 measured adiabatic ionisation energies of transition metals' compounds (small oxides, carbonyls, Cp compounds and three monofluorides), ωB97M-V is off by a mean of 0.22 eV (2.9%), which passes the limit of 5% that was set beforehand, as do its trends. It had no case like this one, so this counts as unchecked.", "On 36 measured adiabatic electron affinities of transition metals' compounds (mostly oxides and carbonyls, with only two halides), ωB97M-V is off by a mean of 0.20 eV (9.8%), which passes the limit of 12% that was set beforehand, as do its trends. It had no case like this one, so this counts as unchecked.", "On 14 measured vertical detachment energies (two thirds of them of metal halides' closed-shell anions), ωB97M-V is off by a mean of 0.13 eV (2.7%), but that is too few to judge. It gave no value for 1 more. Its mean signed error is -2.0%, and its largest is 0.22 eV. Its differences between related molecules are 17% off, and 5 of the 5 that are clearly not zero have the right sign. The other methods' mean errors are PBE0-D3(BJ) 11.1% on 14, r²SCAN-D4 15.0% on 14, B2GP-PLYP-D3(BJ) 5.4% on 14, CCSD(T) 1.2% on 14.", "On 16 measured thresholds of dissociative ionisation (of halomethanes, three hydrides and three carbonyls), ωB97M-V is off by a mean of 0.25 eV (2.1%), which passes the limit of 3% that was set beforehand, as do its trends. It had no case like this one, so this counts as unchecked.", "Vertical affinities and the other thresholds have no check of their own."], "check_of_the_search": "120 of these molecules, of up to 25 atoms, were drawn at random and calculated again from other starts, with twice the search. Of 63 main-group ones, 59 kept their ionisation energies and adiabatic affinity within 0.05 eV (about 0.5% of an ionisation energy), and in 1 a value changed by over 0.2 eV or only one search found the ion. Of 57 with a transition metal, 54 kept their ionisation energies and adiabatic affinity within 0.05 eV (about 0.5% of an ionisation energy), and in none a value changed by over 0.2 eV or only one search found the ion.", "check_in_a_second_code": "Psi4 1.11 repeated ωB97M-V's single points for 56 small molecules drawn at random, from its own first guess and with no search for the electronic state. Of 99 adiabatic ionisation energies and affinities, 88 agree within 0.02 eV (about 0.2% of an ionisation energy, or 1% of an affinity), and 9 differ by over 0.1 eV. In 8 of those Psi4's total energies are the higher, as they would be if it stopped in a higher state. The median difference is 0.3 meV. ", "doubts": ["Some of these results are doubtful; see the notes after them."], "ionisation": {"vertical_ionisation_energy": {"eV": {"ωB97M-V": 12.03, "PBE0-D3(BJ)": 11.85, "r²SCAN-D4": 11.07, "B2GP-PLYP-D3(BJ)": 8.71, "CCSD(T)": 11.28}, "agreement": "They agree on its sign, and span 3.32 eV (28% of ωB97M-V's).", "of_which_eV": {"spin–orbit": 0.0}}, "adiabatic_ionisation_energy": {"eV": {"ωB97M-V": 11.56, "PBE0-D3(BJ)": 11.4, "r²SCAN-D4": 10.77, "B2GP-PLYP-D3(BJ)": 8.67, "CCSD(T)": 11.01}, "agreement": "They agree on its sign, and span 2.89 eV (25% of ωB97M-V's).", "of_which_eV": {"zero-point": 0.05, "spin–orbit": 0.0}}, "the_ion's_relaxation_from_the_neutral's_structure_in_ωB97M-V_eV": -0.52, "the_orbital_that_is_emptied_in_ωB97M-V": {"percent_on": {"Cr 3d": 60, "F 2p": 28, "O 2p": 6, "beyond the free atoms' filled and partly filled shells": 7}, "rms_radius_Å": 1.1, "without_that_electron_it_is_a": "singlet"}}, "attachment": {"vertical_electron_affinity": {"eV": {"ωB97M-V": 3.4, "PBE0-D3(BJ)": 3.24, "r²SCAN-D4": 2.66, "B2GP-PLYP-D3(BJ)": 4.13, "CCSD(T)": 3.08}, "agreement": "They agree on its sign, and span 1.47 eV (43% of ωB97M-V's).", "of_which_eV": {"spin–orbit": 0.0}}, "adiabatic_electron_affinity": {"eV": {"ωB97M-V": 4.07, "PBE0-D3(BJ)": 3.87, "r²SCAN-D4": 3.36, "B2GP-PLYP-D3(BJ)": 4.84, "CCSD(T)": 3.8}, "agreement": "They agree on its sign, and span 1.48 eV (36% of ωB97M-V's).", "of_which_eV": {"zero-point": 0.03, "spin–orbit": 0.0}}, "anion's_vertical_detachment_energy": {"eV": {"ωB97M-V": 4.71, "PBE0-D3(BJ)": 4.51, "r²SCAN-D4": 3.83, "B2GP-PLYP-D3(BJ)": 5.72, "CCSD(T)": 4.58}, "agreement": "They agree on its sign, and span 1.89 eV (40% of ωB97M-V's).", "of_which_eV": {"spin–orbit": 0.0}}, "the_ion's_relaxation_from_the_neutral's_structure_in_ωB97M-V_eV": -0.64, "the_extra_electron's_orbital_in_the_relaxed_anion_in_ωB97M-V": {"percent_on": {"Cr 3d": 63, "F 2p": 19, "O 2p": 12, "beyond the free atoms' filled and partly filled shells": 6}, "rms_radius_Å": 1.1, "without_that_electron_it_is_a": "doublet"}}, "breaking": {"a_threshold_is": "The least energy that an electron has to bring, for two parts at rest in their lowest forms. An ion can appear later than that, since no barrier or rate of breaking is calculated, and attachment happens only at the molecule's resonances, which aren't calculated either. A negative threshold means that the step gives out energy. To break a bond into neutrals or an ion pair, an electron usually has to excite the molecule first, which can take several eV more than the energy given. Only the breaks that are listed were calculated, and another, such as one within a ligand or the loss of H2 or HX, may need less.", "breaks": [{"parts": [{"species": "CrF3", "name": "chromium trifluoride", "spins": {"CrF3": "quartet", "CrF3⁺": "triplet", "CrF3⁻": "quintet"}, "in_ωB97M-V_eV": {"adiabatic ionisation energy": 11.44, "adiabatic electron affinity": 2.44}}, {"species": "O", "name": "oxygen atom", "spins": {"O": "triplet", "O⁺": "quartet", "O⁻": "doublet"}, "in_ωB97M-V_eV": {"adiabatic ionisation energy": 13.79, "adiabatic electron affinity": 1.47}}], "thresholds": [{"bond dissociation energy at 0 K": "CrOF3 → CrF3 + O", "eV": {"ωB97M-V": 3.41, "PBE0-D3(BJ)": 3.48, "r²SCAN-D4": 4.64, "B2GP-PLYP-D3(BJ)": 3.02, "CCSD(T)": 4.12}, "agreement": "They agree on its sign, and span 1.62 eV (48% of ωB97M-V's).", "of_which_eV": {"zero-point": -0.12, "spin–orbit": 0.0}}, {"dissociative ionisation": "e⁻ + CrOF3 → CrF3⁺ + O + 2 e⁻", "eV": {"ωB97M-V": 14.85, "PBE0-D3(BJ)": 14.89, "r²SCAN-D4": 15.48, "B2GP-PLYP-D3(BJ)": 14.35, "CCSD(T)": 15.6}, "agreement": "They agree on its sign, and span 1.25 eV (8% of ωB97M-V's).", "of_which_eV": {"zero-point": -0.08, "spin–orbit": 0.0}, "dissociation_energy_of_CrOF3⁺_into_these_in_ωB97M-V_eV": 3.29}, {"dissociative ionisation": "e⁻ + CrOF3 → CrF3 + O⁺ + 2 e⁻", "eV": {"ωB97M-V": 17.19, "PBE0-D3(BJ)": 17.31, "r²SCAN-D4": 18.33, "B2GP-PLYP-D3(BJ)": 16.66, "CCSD(T)": 17.62}, "agreement": "They agree on its sign, and span 1.67 eV (10% of ωB97M-V's).", "of_which_eV": {"zero-point": -0.12, "spin–orbit": 0.0}, "dissociation_energy_of_CrOF3⁺_into_these_in_ωB97M-V_eV": 5.64}, {"dissociative attachment": "e⁻ + CrOF3 → CrF3⁻ + O", "eV": {"ωB97M-V": 0.97, "PBE0-D3(BJ)": 1.22, "r²SCAN-D4": 2.6, "B2GP-PLYP-D3(BJ)": 0.52, "CCSD(T)": 1.71}, "agreement": "They agree on its sign, and span 2.08 eV (214% of ωB97M-V's).", "of_which_eV": {"zero-point": -0.16, "spin–orbit": 0.0}, "dissociation_energy_of_CrOF3⁻_into_these_in_ωB97M-V_eV": 5.04}, {"dissociative attachment": "e⁻ + CrOF3 → CrF3 + O⁻", "eV": {"ωB97M-V": 1.94, "PBE0-D3(BJ)": 2.11, "r²SCAN-D4": 3.15, "B2GP-PLYP-D3(BJ)": 1.64, "CCSD(T)": 2.73}, "agreement": "They agree on its sign, and span 1.51 eV (78% of ωB97M-V's).", "of_which_eV": {"zero-point": -0.12, "spin–orbit": 0.0}, "dissociation_energy_of_CrOF3⁻_into_these_in_ωB97M-V_eV": 6.01}, {"ion pair": "e⁻ + CrOF3 → CrF3⁺ + O⁻ + e⁻", "eV": {"ωB97M-V": 13.38, "PBE0-D3(BJ)": 13.53, "r²SCAN-D4": 13.99, "B2GP-PLYP-D3(BJ)": 12.97, "CCSD(T)": 14.21}, "agreement": "They agree on its sign, and span 1.24 eV (9% of ωB97M-V's).", "of_which_eV": {"zero-point": -0.08, "spin–orbit": 0.0}}]}, {"parts": [{"species": "CrOF2", "name": "difluorooxochromium", "spins": {"CrOF2": "triplet", "CrOF2⁺": "doublet", "CrOF2⁻": "quartet"}, "in_ωB97M-V_eV": {"adiabatic ionisation energy": 11.35, "adiabatic electron affinity": 2.46}}, {"species": "F", "name": "fluorine atom", "spins": {"F": "doublet", "F⁺": "triplet", "F⁻": "singlet"}, "in_ωB97M-V_eV": {"adiabatic ionisation energy": 17.43, "adiabatic electron affinity": 3.34}}], "thresholds": [{"bond dissociation energy at 0 K": "CrOF3 → CrOF2 + F", "eV": {"ωB97M-V": 3.4, "PBE0-D3(BJ)": 3.42, "r²SCAN-D4": 4.1, "B2GP-PLYP-D3(BJ)": 2.92, "CCSD(T)": 3.66}, "agreement": "They agree on its sign, and span 1.18 eV (35% of ωB97M-V's).", "of_which_eV": {"zero-point": -0.09, "spin–orbit": 0.0}}, {"dissociative ionisation": "e⁻ + CrOF3 → CrOF2⁺ + F + 2 e⁻", "eV": {"ωB97M-V": 14.76, "PBE0-D3(BJ)": 14.71, "r²SCAN-D4": 14.84, "B2GP-PLYP-D3(BJ)": 13.23, "CCSD(T)": 14.86}, "agreement": "They agree on its sign, and span 1.63 eV (11% of ωB97M-V's).", "of_which_eV": {"zero-point": -0.06, "spin–orbit": 0.0}, "dissociation_energy_of_CrOF3⁺_into_these_in_ωB97M-V_eV": 3.2}, {"dissociative ionisation": "e⁻ + CrOF3 → CrOF2 + F⁺ + 2 e⁻", "eV": {"ωB97M-V": 20.83, "PBE0-D3(BJ)": 20.85, "r²SCAN-D4": 21.62, "B2GP-PLYP-D3(BJ)": 20.29, "CCSD(T)": 20.98}, "agreement": "They agree on its sign, and span 1.33 eV (6% of ωB97M-V's).", "of_which_eV": {"zero-point": -0.09, "spin–orbit": 0.0}, "dissociation_energy_of_CrOF3⁺_into_these_in_ωB97M-V_eV": 9.28}, {"dissociative attachment": "e⁻ + CrOF3 → CrOF2⁻ + F", "eV": {"ωB97M-V": 0.95, "PBE0-D3(BJ)": 1.07, "r²SCAN-D4": 2.06, "B2GP-PLYP-D3(BJ)": 0.33, "CCSD(T)": 1.45}, "agreement": "They agree on its sign, and span 1.73 eV (182% of ωB97M-V's).", "of_which_eV": {"zero-point": -0.12, "spin–orbit": 0.0}, "dissociation_energy_of_CrOF3⁻_into_these_in_ωB97M-V_eV": 5.02}, {"dissociative attachment": "e⁻ + CrOF3 → CrOF2 + F⁻", "eV": {"ωB97M-V": 0.07, "PBE0-D3(BJ)": 0.2, "r²SCAN-D4": 0.81, "B2GP-PLYP-D3(BJ)": -0.43, "CCSD(T)": 0.32}, "agreement": "They disagree on its sign, and span 1.24 eV (1771% of ωB97M-V's).", "of_which_eV": {"zero-point": -0.09, "spin–orbit": 0.0}, "dissociation_energy_of_CrOF3⁻_into_these_in_ωB97M-V_eV": 4.14}, {"ion pair": "e⁻ + CrOF3 → CrOF2⁺ + F⁻ + e⁻", "eV": {"ωB97M-V": 11.42, "PBE0-D3(BJ)": 11.49, "r²SCAN-D4": 11.55, "B2GP-PLYP-D3(BJ)": 9.88, "CCSD(T)": 11.52}, "agreement": "They agree on its sign, and span 1.67 eV (15% of ωB97M-V's).", "of_which_eV": {"zero-point": -0.06, "spin–orbit": 0.0}}]}], "notes": ["In ωB97M-V the lowest dissociative ionisation here is e⁻ + CrOF3 → CrOF2⁺ + F + 2 e⁻, at 14.76 eV. It's the lowest in the other methods too.", "In ωB97M-V the lowest dissociative attachment here is e⁻ + CrOF3 → CrOF2 + F⁻, at 0.07 eV. It's the lowest in the other methods too."]}, "structures": [{"species": "CrOF3", "spin": "doublet", "⟨S²⟩_in_ωB97M-V": 0.77, "starts_relaxed": {"by the learned potential": 16, "by DFT": 5}, "in_ωB97X-D3(BJ)": {"parts": [{"part": "Cr", "count": 1, "Hirshfeld_charge_e": 0.89, "Hirshfeld_spin": 0.96}, {"part": "O", "count": 1, "distances_Å": {"Cr–O": 1.515}, "Hirshfeld_charge_e": -0.21, "Hirshfeld_spin": -0.11}, {"part": "F", "count": 2, "distances_Å": {"Cr–F": 1.715}, "Hirshfeld_charge_e": -0.23, "Hirshfeld_spin": 0.07}, {"part": "F", "count": 1, "distances_Å": {"Cr–F": 1.708}, "Hirshfeld_charge_e": -0.22, "Hirshfeld_spin": 0.04}], "angles_degrees": {"F–Cr–F": [103, 104, 112], "F–Cr–O": [105, 115, 116]}, "zero_point_energy_eV": 0.286, "harmonic_wavenumbers_cm⁻¹": "91 199 219 265 330 745 779 788 1192", "atoms_Å": "Cr 0.000 0.000 0.000; O -0.205 1.270 -0.800; F -0.921 0.217 1.430; F 1.590 -0.268 0.563; F -0.684 -1.400 -0.699"}}, {"species": "CrOF3⁺", "spin": "singlet", "spins_relaxed": ["singlet", "triplet"], "starts_relaxed": {"by the learned potential": 26, "by DFT": 10}, "in_ωB97X-D3(BJ)": {"parts": [{"part": "Cr", "count": 1, "Hirshfeld_charge_e": 1.13}, {"part": "O", "count": 1, "distances_Å": {"Cr–O": 1.488}, "Hirshfeld_charge_e": 0.0}, {"part": "F", "count": 3, "distances_Å": {"Cr–F": 1.638}, "Hirshfeld_charge_e": -0.04}], "angles_degrees": {"F–Cr–F": [111], "F–Cr–O": [108]}, "zero_point_energy_eV": 0.34, "harmonic_wavenumbers_cm⁻¹": "234 239 299 364 366 839 936 937 1270", "atoms_Å": "Cr 0.000 0.000 0.000; O 0.004 1.130 -0.968; F -0.921 0.447 1.278; F 1.550 -0.272 0.454; F -0.634 -1.306 -0.760"}}, {"species": "CrOF3⁻", "spin": "triplet", "⟨S²⟩_in_ωB97M-V": 2.02, "spins_relaxed": ["singlet", "triplet"], "starts_relaxed": {"by the learned potential": 26, "by DFT": 17}, "in_ωB97X-D3(BJ)": {"parts": [{"part": "Cr", "count": 1, "Hirshfeld_charge_e": 0.62, "Hirshfeld_spin": 1.87}, {"part": "O", "count": 1, "distances_Å": {"Cr–O": 1.57}, "Hirshfeld_charge_e": -0.46, "Hirshfeld_spin": -0.05}, {"part": "F", "count": 3, "distances_Å": {"Cr–F": 1.81}, "Hirshfeld_charge_e": -0.39, "Hirshfeld_spin": 0.06}], "angles_degrees": {"F–Cr–F": [104], "F–Cr–O": [115]}, "zero_point_energy_eV": 0.251, "harmonic_wavenumbers_cm⁻¹": "156 159 230 285 288 606 634 634 1057", "atoms_Å": "Cr 0.000 0.000 0.000; O 0.025 1.177 -1.038; F -0.977 0.321 1.489; F 1.622 -0.476 0.646; F -0.683 -1.551 -0.633"}}], "notes_on_the_results": {"doubts": ["ωB97M-V is 0.84 eV from CCSD(T) for e⁻ + CrOF3 → CrF3⁺ + O⁻ + e⁻ (and over 0.35 eV for the adiabatic ionisation energy, the vertical ionisation energy and 6 more thresholds), so the main value is unsure.", "CCSD(T) is unsure, since its triples move it by 1.98 eV for e⁻ + CrOF3 → CrF3⁻ + O (and over 0.6 eV for the anion's vertical detachment energy, the adiabatic electron affinity, the vertical electron affinity, the adiabatic ionisation energy, the vertical ionisation energy and 8 more thresholds).", "The double hybrid lies 2.37 eV outside the other functionals' range for the vertical ionisation energy (and over 0.6 eV for the vertical electron affinity, the adiabatic electron affinity, the anion's vertical detachment energy, the adiabatic ionisation energy and 3 thresholds). Either side may be wrong, as where one determinant describes a species badly.", "In the reference determinant of B2GP-PLYP-D3(BJ), CrOF3 is a mixture of spins (⟨S²⟩ is 1.35, against 0.75 for a pure doublet), which makes B2GP-PLYP-D3(BJ) less sure.", "In the reference determinant of B2GP-PLYP-D3(BJ), CrOF2 is a mixture of spins (⟨S²⟩ is 2.41, against 2.00 for a pure triplet), which makes B2GP-PLYP-D3(BJ) less sure.", "In the reference determinant of CCSD(T), CrOF2⁺ is a mixture of spins (⟨S²⟩ is 1.07, against 0.75 for a pure doublet), which makes CCSD(T) less sure.", "In the reference determinant of CCSD(T), CrOF3 at the anion's structure is a mixture of spins (⟨S²⟩ is 1.30, against 0.75 for a pure doublet), which makes CCSD(T) and B2GP-PLYP-D3(BJ) less sure.", "In B2GP-PLYP-D3(BJ), CrOF3 at the anion's structure slid away from the electronic state that it started in."]}, "run_times": ["search over shapes, conformers and spins, with the learned potential OrbMol-v2, 2 runs (4 to 5 atoms): 15 s each on 4 vCPUs (AMD EPYC).", "ωB97X-D3(BJ) relaxations of a neutral species, with its vibrations, and its single points in four functionals and with spin–orbit coupling, and its ions at that structure, its Hartree–Fock orbitals and its dipole in small fields, in PySCF, 5 runs (1 to 5 atoms): 14 to 798 s each on 4 vCPUs (AMD EPYC, Intel Xeon).", "CCSD(T) in a quadruple-zeta basis, in PySCF, 18 runs (4 to 5 atoms): 138 to 825 s each on 16 vCPUs (AMD EPYC, Intel Xeon).", "search over the ions' shapes, conformers and spins, with the learned potential OrbMol-v2, 3 runs (4 to 5 atoms): 16 to 22 s each on 4 vCPUs (AMD EPYC, Intel Xeon).", "ωB97X-D3(BJ) relaxations of a cation, with its vibrations, and its single points in four functionals and with spin–orbit coupling, in PySCF, 5 runs (1 to 5 atoms): 7 to 429 s each on 4 vCPUs (AMD EPYC).", "ωB97X-D3(BJ) relaxations of an anion, with its vibrations, and its single points in four functionals and with spin–orbit coupling, in PySCF, 5 runs (1 to 5 atoms): 10 to 670 s each on 4 vCPUs (AMD EPYC, Intel Xeon).", "CCSD(T) in a quadruple-zeta basis, in PySCF, 6 runs (1 atoms): 5 to 10 s each on 4 vCPUs (AMD EPYC)."]}